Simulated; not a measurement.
{"formula": "C12H19NO3", "space_group": "P1", "property": "refractive index and optical absorption", "method": {"name": "r²SCAN+rVV10 by independent particles, moved to HSE06's gap, without excitons, local fields, phonons or spin–orbit coupling", "program": "dft", "known_error": "In our tests on three crystals of molecules or rare-gas atoms the refractive index was 6 to 9% too high, partly because their relaxed cells are denser than the measured ones."}, "notes": ["The onsets rest on HSE06's gap, which is too narrow in such crystals, and leave out excitons, which lower a real edge and so take back much of that error, or reverse it. In our two tests, that gap lay 0.3 and 0.4 eV above the measured edge of absorption.", "Coordinates of k are in the reciprocal axes of the conventional cell.", "The remaining notes are on the crystal's structure and ground state.", "In a crystal of molecules, the gap in r²SCAN+rVV10 was typically 35 to 45% narrower than by G₀W₀ in our tests."], "values": {"refractive_index_at_long_wavelengths": 1.63, "electronic_permittivity": 2.67, "refractive_index_at_589_nm": 1.66, "refractive_index_at_589_nm_by_polarisation": {"perpendicular to the ac plane": 1.6, "at 6° from a": 1.67, "at 7° from c": 1.7}, "birefringence_at_long_wavelengths": 0.082, "birefringence_at_589_nm": 0.094, "abbe_number": 37, "onset_of_direct_absorption_at_1_per_μm_eV": 5.52, "onset_above_band_gap_eV": 0.03, "onset_of_direct_absorption_at_10_per_μm_eV": 5.7, "direct_absorption_at_589_nm_per_μm": 0, "efficiency_of_an_ideal_solar_cell_0.5_μm_thick_by_direct_absorption_percent": 0.0}, "structure": {"cell": {"a": 5.873, "b": 10.498, "c": 11.197, "alpha": 109.56, "beta": 103.11, "gamma": 104.65}, "sites": [["C", "1a", 0, 0, 0], ["C", "1a", 0.0035, 0.6617, 0.7322], ["C", "1a", 0.0801, 0.996, 0.1369], ["C", "1a", 0.0974, 0.1149, 0.5111], ["C", "1a", 0.0801, 0.0972, 0.8398], ["C", "1a", 0.1145, 0.4035, 0.3383], ["C", "1a", 0.1362, 0.8584, 0.127], ["C", "1a", 0.1604, 0.0916, 0.9643], ["C", "1a", 0.2054, 0.7215, 0.2683], ["C", "1a", 0.356, 0.8538, 0.0791], ["C", "1a", 0.4515, 0.4743, 0.9306], ["C", "1a", 0.4637, 0.4675, 0.8062], ["C", "1a", 0.6078, 0.4277, 1.0057], ["C", "1a", 0.635, 0.4158, 0.7559], ["C", "1a", 0.6535, 0.4135, 0.6222], ["C", "1a", 0.6777, 0.9199, 0.785], ["C", "1a", 0.743, 0.5682, 0.6309], ["C", "1a", 0.7598, 0.9122, 0.9081], ["C", "1a", 0.7679, 0.6912, 0.4752], ["C", "1a", 0.7746, 0.373, 0.9547], ["C", "1a", 0.7881, 0.3676, 0.8306], ["C", "1a", 0.8295, 0.0143, 0.428], ["C", "1a", 0.8374, 0.0132, 0.7507], ["C", "1a", 0.8544, 0.2897, 0.2632], ["H", "1a", 0.0182, 0.6511, 0.827], ["H", "1a", 0.044, 0.7758, 0.753], ["H", "1a", 0.0371, 0.6317, 0.1943], ["H", "1a", 0.044, 0.8784, 0.2999], ["H", "1a", 0.1087, 0.2162, 0.5862], ["H", "1a", 0.1434, 0.6269, 0.6946], ["H", "1a", 0.1957, 0.0612, 0.5612], ["H", "1a", 0.1944, 0.1371, 0.4435], ["H", "1a", 0.2073, 0.1693, 0.8138], ["H", "1a", 0.2186, 0.7267, 0.3685], ["H", "1a", 0.2741, 0.2058, 0.2457], ["H", "1a", 0.3165, 0.8621, 0.9829], ["H", "1a", 0.3607, 0.9422, 0.3302], ["H", "1a", 0.3937, 0.7545, 0.0666], ["H", "1a", 0.3721, 0.7078, 0.2481], ["H", "1a", 0.3479, 0.159, 0.0348], ["H", "1a", 0.3151, 0.5123, 0.9677], ["H", "1a", 0.3344, 0.4986, 0.7461], ["H", "1a", 0.5233, 0.9455, 0.1512], ["H", "1a", 0.4645, 0.3576, 0.546], ["H", "1a", 0.4884, 0.8532, 0.7158], ["H", "1a", 0.5635, 0.4797, 0.4213], ["H", "1a", 0.5937, 0.4312, 0.1016], ["H", "1a", 0.6061, 0.6171, 0.6544], ["H", "1a", 0.6358, 0.8381, 0.9336], ["H", "1a", 0.6204, 0.73, 0.4968], ["H", "1a", 0.7521, 0.6682, 0.371], ["H", "1a", 0.7122, 0.3386, 0.2521], ["H", "1a", 0.739, 0.2415, 0.5371], ["H", "1a", 0.7716, 0.0216, 0.656], ["H", "1a", 0.8109, 0.2287, 0.3225], ["H", "1a", 0.8385, 0.2146, 0.1642], ["H", "1a", 0.8833, 0.5218, 0.4722], ["H", "1a", 0.8944, 0.3336, 1.0106], ["H", "1a", 0.9175, 0.325, 0.7903], ["H", "1a", 0.9506, 0.773, 0.5412], ["H", "1a", 0.922, -0.0071, 0.1745], ["H", "1a", 0.9672, 0.7635, 0.0602], ["O", "1a", 0.1469, 0.5175, 0.4355], ["O", "1a", 0.2922, 0.3759, 0.3004], ["O", "1a", 0.2976, 0.1122, 0.2308], ["O", "1a", 0.6531, 0.0556, 0.4516], ["O", "1a", 0.7951, 0.8933, 0.3381], ["O", "1a", 0.8196, 0.3482, 0.5798], ["N", "1a", 0.1897, 0.8585, 0.2642], ["N", "1a", 0.7375, 0.556, 0.4938]], "relaxed_in": "r²SCAN+rVV10", "starting_structure": "a measured one from the Crystallography Open Database"}, "ground_state": {"method": "r²SCAN+rVV10", "program": "dft", "energy_above_hull_meV_per_atom": 118, "magnetic_order": "none"}, "notes_on_the_results": {"notes": ["Every transition is moved up by 0.94 eV, which makes the least direct gap 5.52 eV, as in HSE06. The band gap in HSE06 is 5.49 eV, and without phonons nothing is absorbed between the two.", "The transition across r²SCAN+rVV10's least direct gap, at the zone-boundary point k = (0.5, 0, −0.5), is weak: its Kane energy 2|p|²/m is 0.02 eV, as a mean over polarisations. The first transition at that point whose mean Kane energy is 1 eV or more lies 0.35 eV higher.", "The polarisations' onsets lie close together: their spread, from where one reaches 1 per μm to where all do, is 0.03 eV.", "Up to 13 eV, the mean ε₂, smoothed by 0.1 eV, has peaks of 4.3 at 6.2 eV and 1.3 at 7.7 eV.", "The remaining notes are on the crystal's structure and ground state.", "Its volume ends 6% smaller than in the measured structure from which it began. The calculation leaves out thermal and zero-point expansion."]}, "run_times": {"this_property": ["HSE06 single point with band energies (70 atoms, 12 k-points, bands at 6 k-points): 48 s on 32 vCPUs (Intel Xeon).", "r²SCAN+rVV10 single point with independent-particle optics (70 atoms, 36 k-points, 18-point k-mesh for the optics, 244 bands, k·p interpolation between the k-points): 2.0 min on 16 vCPUs (Intel Xeon).", "r²SCAN+rVV10 single point with independent-particle optics (70 atoms, 36 k-points, 1 k-point for the optics, 107 empty bands): 78 s on 16 vCPUs (Intel Xeon).", "Together these used 79 vCPU-minutes."]}}